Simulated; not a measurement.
{"formula": "CsTbS2", "space_group": "P6_3/mmc", "property": "electric field gradients and quadrupole couplings", "method": {"name": "r²SCAN+rVV10", "program": "our DFT code", "known_error": "In our tests on 74 crystals, 83 quadrupole couplings of various elements lay typically 10% from the measured ones, and within 25% four times in five, though small ones can be far off."}, "notes": ["The gradients are for atoms at rest. Vzz is the tensor's principal value of largest size. A coupling is the size of eQVzz/h, for the isotope's tabulated quadrupole moment Q (Stone, IAEA, INDC(NDS)-0833, 2021).", "Any hyperfine field from the 4f moments of Tb is left out.", "The remaining notes are on the crystal's structure and ground state.", "Tb is calculated as trivalent, with its 4f electrons held in the core, so their moment and levels are left out. Its PAW file is pslibrary's, regenerated with an added f projector that was set by agreement with VASP.", "The gap in r²SCAN+rVV10 is usually too narrow, but the 4f levels that are left out, above all Pr's and Tb's, can really lie inside a wide gap, and make the real one narrower still."], "values": {"sites": {"Cs": {"Vzz_1e21_V_per_m2": -18.0, "asymmetry": 0.0, "isotope": "133Cs", "quadrupole_coupling_size_MHz": 1.49, "highest_NQR_line_MHz": 0.319}, "Tb": {"Vzz_1e21_V_per_m2": null}, "S": {"Vzz_1e21_V_per_m2": -0.163, "asymmetry": 0.0, "Vzz_axis": "along c", "isotope": "33S", "quadrupole_coupling_size_MHz": 0.274, "highest_NQR_line_MHz": 0.137}}}, "structure": {"cell": {"a": 4.073, "c": 16.015}, "sites": [["Cs", "2c", "1/3", "2/3", 0.25], ["Tb", "2a", 0, 0, 0], ["S", "4f", "1/3", "2/3", 0.592]], "relaxed_in": "r²SCAN+rVV10", "starting_structure": "a calculated one from the Materials Project"}, "ground_state": {"method": "r²SCAN+rVV10", "program": "our DFT code", "energy_above_hull_meV_per_atom": 0, "magnetic_order_without_4f_moments": "none"}, "notes_on_the_results": {"notes": ["In 10²¹ V/m², Vzz comes out as +4.82 (asymmetry 0.00) at Tb. That isn't given as a value, since the 4f electrons are frozen as a round shell, which leaves out their own gradient.", "By Löwdin's projections, S's p orbital along the axis of Vzz holds 1.59 electrons, and the two across it 1.60 each on average. These counts move charge from anions to cations, so they compare only between sites with like neighbours, and to about 0.03 electron. So small an imbalance says little about the gradient."]}, "run_times": {"this_property": ["Our DFT code, r²SCAN+rVV10 single point with electric field gradients (8 atoms, 243 k-points): 6 s on 4 vCPUs (AMD EPYC).", "Our DFT code, r²SCAN+rVV10 single point (8 atoms, 243 k-points): 8 s on 4 vCPUs (AMD EPYC).", "Together these used 56 vCPU-seconds."]}}